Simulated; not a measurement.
{"formula": "Tl2B12H12", "space_group": "Fm-3", "property": "elastic stiffness", "method": {"name": "r²SCAN, from the stresses under strains of about 1% with the atoms relaxed, at 0 K", "program": "dft", "known_error": "In our tests of r²SCAN on semiconductors and insulators without moments, the bulk modulus was typically 6% from the measured one (167 crystals), and the shear modulus 4%, mostly too high (57)."}, "notes": ["The constants are the independent ones, in Voigt's notation.", "The first three moduli are a polycrystal's, as Hill's means of Reuss's and Voigt's bounds, and they give the sound speeds and the Debye temperature. The hydrostatic bulk modulus is a single crystal's, in the limit of zero pressure. The minimum conductivity is Cahill's estimate of what vibrations alone would carry in the same solid fully disordered, at high temperature, and isn't the crystal's.", "An elastically stable crystal can still have unstable vibrations.", "The values leave out spin–orbit coupling.", "The remaining notes are on the crystal's structure and ground state.", "The gap in r²SCAN is typically 20 to 30% too narrow, by our tests.", "With spin–orbit coupling a gap in r²SCAN is usually too narrow, so it needn't be nearer the real one than the gap without."], "structure": {"cell": {"a": 10.707}, "sites": [["Tl", "8c", 0.25, 0.25, 0.25], ["B", "48h", 0, 0.0825, 0.1344], ["H", "48h", 0, 0.1399, 0.2306]], "relaxed_in": "r²SCAN", "starting_structure": "a calculated one from the Materials Project"}, "values": {"bulk_modulus_GPa": 15.2, "shear_modulus_GPa": 4.7, "young_modulus_GPa": 12.7, "poisson_ratio": 0.36, "elastically_stable": true, "elastic_constants_GPa": {"C11": 22.9, "C12": 11.4, "C44": 4.1}, "density_g_per_cm3": 2.98, "hydrostatic_bulk_modulus_GPa": 15.2, "bulk_modulus_bounds_GPa": [15.2, 15.2], "shear_modulus_bounds_GPa": [4.6, 4.8], "universal_anisotropy_index": 0.17, "bulk_over_shear_modulus": 3.25, "young_moduli_along_x_y_z_GPa": [15.3, 15.3, 15.3], "linear_compressibilities_along_x_y_z_per_TPa": [21.9, 21.9, 21.9], "longitudinal_sound_speed_km_per_s": 2.68, "transverse_sound_speed_km_per_s": 1.25, "mean_sound_speed_km_per_s": 1.41, "debye_temperature_K": 185, "minimum_lattice_thermal_conductivity_W_per_m_K": 0.56}, "ground_state": {"method": "r²SCAN", "program": "dft", "energy_above_hull_meV_per_atom": 0, "magnetic_order": "none"}, "run_times": {"this_property": ["r²SCAN relaxation in a fixed cell for the elastic constants, 3 runs (26 atoms, 4×4×4 k-mesh): from 5 s (1 step) to 13 s (5 steps) on 16 vCPUs (AMD EPYC), summing to 31 s."]}}